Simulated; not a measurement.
{"material": "amorphous SiO₂/largely crystalline HfO₂ with an oxide layer of 75% Sc and 25% In", "family": "dipole layers between amorphous silica and largely crystalline hafnia", "design": {"dopant": "Sc", "codopant": "In", "share": 25}, "added_cations_1e14_per_cm2": {"In": 1.81, "Sc": 5.44}, "method": "Learned potentials made this structure. NEP89 quenched the two films, and PET-MAD relaxed them, and then, with every mass set to 25 u, melted the middle of the stack at 5000 K, held it at 3200 K for 4.5 ps, cooled it to 1400 K in 9 ps and then to 100 K, and relaxed it. r²SCAN at 500 eV (PAW, Γ point, dipole correction) then relaxed it for up to 12 steps, towards 0.12 eV/Å. Atoms tagged 0 stayed where the potentials put them, and those tagged 2 moved as one body. The undoped stacks' and crystalline oxides' values were calculated beforehand in the DFT code, with the same PAW files. A threshold shift is the vacuum step of a blank, which is the same stack with a layer of HfO₂, less this stack's.", "check_against_measurements": "This method missed its check: for six elements, differences between mean shifts were 0.32 V off, where 0.25 was allowed and predicting no change gives 0.44. That supports a large change's direction, and not its size. The other quantities are unchecked. No measured shift was compared for In. Measured with Sc alone, in other stacks: −0.05 V for a whole film of its oxide, with fixed charge taken out (Adachi et al., ECS Transactions 11(4), 157, 2007).", "limits": "There is no silicon channel, gate metal or fixed charge, and the layer was put at the interface by hand. The potentials have no explicit long-range electrostatics. PET-MAD's energies favour large dipoles more than r²SCAN's do, so it probably exaggerates differences between layers. The slab's free faces can set its gap. The melt's height is fixed by an assumed volume for each oxide, which the added thickness mostly repeats.", "note": "This is one small glass. Its step scatters from glass to glass by 0.6 to 1.2 V, depending on the layer, so only the mean of many is a prediction. A state's shares are as the DFT code divides it among the atoms, and another division would give other shares.", "zero_of_the_shifts": "The blank only adds HfO₂ to HfO₂, which should shift nothing, yet its vacuum step lies 0.26 ± 0.05 V from that of the stack with no layer, for an unknown cause. So the zero of these shifts is unsure by about that much, and those from the blank were mostly more negative than the measured ones. This layer's mean shift is negative from the blank and positive from the stack with no layer, so the calculation doesn't show which way it moves a threshold.", "threshold_shift_of_all_cells_V": {"mean": -0.006, "standard_error": 0.071, "cells": 124, "mean_from_the_stack_with_no_layer": 0.261}, "r2SCAN": {"vacuum_step_hafnia_less_silica_eV": -2.369, "slab_gap_eV": 3.796, "highest_filled_state_shares": {"Si": 0.04, "O": 0.96, "Hf": 0.0, "Sc": 0.0, "In": 0.0}, "lowest_empty_state_shares": {"Si": 0.0, "O": 0.39, "Hf": 0.59, "Sc": 0.01, "In": 0.01}, "threshold_shift_V": 0.764, "largest_force_left_eV_per_angstrom": 0.401, "dopants": {"In": {"effective_coordination_number": 5.37, "oxygen_bond_angstrom": 2.151, "share_of_its_oxygens_on_Si": 0.33, "share_of_its_oxygens_on_Hf": 0.75}, "Sc": {"effective_coordination_number": 4.4, "oxygen_bond_angstrom": 2.043, "share_of_its_oxygens_on_Si": 0.58, "share_of_its_oxygens_on_Hf": 0.58}}, "Si_O_Si_bridges": 37, "oxygens_on_one_Si": 21, "O_O_bonds": 0}, "structure_from_the_learned_potentials": {"cell_angstrom": [10.5, 10.5, 29.0], "elements": "Si Si O O Si O O Si O Si Si Si O O O O Si Si O O O O Si O O O O O Si O Si O O O O O Si O Si O Si O O O O O O O O O Si O Si Si Si Si O Si O O O O O Si Si O O O O O O Si O Hf O Hf O O O O O O O O O Hf O Hf Hf O O O O O O Hf Hf O Hf Hf O O O O O O Hf Hf O Hf Hf Hf O O Hf O Hf O O Hf O Hf O O Hf Hf O Hf O O O O O O Hf O O O O Hf O Hf O O Sc O Sc O Sc O O O O In O O O Sc O Sc O In O Sc", "tags": "01100001000110100010110101011010010101101011100000010111000111101101010122212111112121121221121211112112222111212221222222221211222111221122111111111111111111111111", "positions_angstrom": [[4.136, 7.156, 6.438], [9.194, 1.044, 13.601], [7.426, 3.473, 11.401], [8.192, 3.64, 8.756], [0.783, 10.255, 6.09], [3.46, 0.611, 9.122], [5.888, 6.121, 8.656], [4.138, 7.614, 12.213], [10.328, 5.417, 8.035], [1.398, 2.364, 6.583], [1.23, 7.497, 6.009], [6.404, 7.054, 14.542], [3.5, 9.112, 12.339], [1.045, 3.868, 6.159], [2.343, 2.971, 9.766], [9.166, 0.664, 8.955], [3.33, 0.616, 7.514], [4.938, 7.411, 9.053], [4.93, 4.53, 13.389], [4.761, 0.127, 6.975], [3.258, 0.865, 14.053], [7.334, 5.69, 14.427], [5.347, 4.935, 7.634], [3.397, 1.177, 11.547], [4.253, 4.158, 8.544], [8.246, 0.11, 12.733], [7.31, 9.97, 7.191], [10.189, 7.222, 12.474], [9.214, 6.921, 11.235], [4.71, 5.647, 6.319], [8.589, 3.839, 10.351], [0.608, 2.029, 7.964], [0.932, 1.259, 5.454], [1.056, 0.82, 10.22], [3.703, 7.352, 7.997], [1.853, 5.702, 9.432], [5.804, 9.42, 7.259], [3.544, 4.587, 11.182], [3.51, 4.884, 12.77], [8.168, 1.87, 6.809], [10.401, 1.628, 9.401], [9.794, 10.191, 6.686], [0.226, 1.006, 13.165], [5.433, 0.096, 13.176], [5.787, 7.143, 16.011], [0.265, 6.257, 5.566], [1.03, 7.616, 7.638], [5.348, 8.243, 6.191], [2.071, 10.156, 7.108], [5.714, 8.797, 8.763], [7.937, 3.423, 7.183], [9.878, 2.811, 10.381], [8.584, 0.428, 7.433], [2.559, 1.432, 10.184], [2.943, 4.494, 9.653], [2.57, 9.238, 16.281], [6.418, 3.913, 7.006], [10.377, 4.962, 6.472], [2.784, 7.264, 5.581], [4.552, 7.412, 10.649], [3.125, 6.518, 12.813], [9.088, 5.355, 10.761], [2.323, 4.266, 13.726], [0.256, 6.779, 8.803], [3.837, 0.158, 12.694], [7.824, 7.705, 11.414], [2.973, 2.084, 6.885], [9.96, 7.577, 9.88], [0.846, 8.879, 5.239], [7.713, 8.546, 17.692], [8.918, 4.305, 6.228], [1.276, 4.29, 14.983], [3.556, 0.249, 23.697], [10.175, 7.247, 22.234], [6.042, 1.998, 21.934], [8.512, 5.466, 19.543], [6.039, 5.497, 21.941], [4.738, 7.206, 20.089], [4.733, 5.515, 18.147], [4.645, 1.975, 18.017], [7.291, 3.804, 19.905], [7.397, 8.386, 14.39], [0.79, 8.996, 21.941], [6.811, 0.195, 16.201], [0.788, 5.498, 21.947], [0.832, 7.159, 18.546], [9.29, 0.474, 15.245], [2.262, 1.998, 23.326], [5.215, 0.772, 15.112], [8.804, 3.746, 23.702], [8.765, 2.003, 21.738], [10.279, 9.016, 18.251], [9.973, 0.364, 20.108], [3.518, 2.005, 21.742], [4.686, 0.264, 20.123], [10.175, 3.747, 22.231], [0.654, 0.41, 18.42], [9.9, 5.77, 17.928], [0.489, 3.823, 17.798], [3.414, 1.851, 19.587], [6.04, 8.996, 21.938], [7.546, 0.171, 19.575], [7.328, 5.432, 17.787], [3.516, 8.995, 21.745], [3.553, 3.747, 23.7], [8.762, 5.496, 21.745], [2.261, 5.496, 23.33], [3.557, 8.926, 19.604], [9.658, 7.565, 15.646], [8.619, 8.908, 19.548], [2.261, 8.996, 23.329], [8.507, 2.06, 19.584], [8.804, 0.25, 23.692], [8.802, 7.247, 23.704], [7.51, 8.996, 23.326], [9.699, 1.732, 17.845], [10.178, 0.248, 22.225], [6.363, 3.746, 23.751], [3.513, 5.496, 21.744], [7.512, 1.998, 23.322], [3.552, 7.246, 23.699], [4.928, 0.248, 22.227], [6.365, 0.249, 23.752], [1.113, 3.746, 23.758], [3.439, 5.607, 19.678], [7.51, 5.496, 23.329], [4.361, 3.721, 20.036], [8.179, 2.097, 16.104], [1.115, 0.248, 23.752], [1.112, 7.249, 23.761], [6.362, 7.248, 23.754], [2.28, 0.044, 19.525], [4.024, 9.965, 16.095], [2.219, 7.381, 19.96], [4.924, 3.747, 22.226], [8.764, 8.993, 21.743], [1.695, 2.343, 18.584], [1.653, 5.179, 18.927], [0.79, 1.999, 21.938], [4.925, 7.245, 22.228], [6.249, 2.522, 15.15], [6.06, 7.147, 18.08], [7.414, 7.204, 19.749], [9.872, 3.725, 19.78], [7.092, 9.104, 12.526], [2.458, 8.344, 17.668], [8.442, 9.136, 15.963], [0.031, 5.277, 14.582], [5.888, 3.797, 18.436], [8.532, 2.5, 13.998], [9.965, 7.201, 20.084], [5.494, 7.513, 13.174], [7.205, 2.262, 17.912], [5.976, 0.306, 18.244], [5.084, 8.936, 18.288], [1.956, 8.493, 14.996], [1.525, 0.026, 16.558], [8.861, 5.676, 16.028], [0.941, 2.757, 15.44], [0.534, 7.231, 14.207], [1.681, 4.857, 16.452], [6.842, 3.799, 13.345], [9.198, 3.777, 16.491], [1.336, 1.006, 14.738]]}, "structure_after_r2SCAN": {"cell_angstrom": [10.5, 10.5, 29.0], "elements": "Si Si O O Si O O Si O Si Si Si O O O O Si Si O O O O Si O O O O O Si O Si O O O O O Si O Si O Si O O O O O O O O O Si O Si Si Si Si O Si O O O O O Si Si O O O O O O Si O Hf O Hf O O O O O O O O O Hf O Hf Hf O O O O O O Hf Hf O Hf Hf O O O O O O Hf Hf O Hf Hf Hf O O Hf O Hf O O Hf O Hf O O Hf Hf O Hf O O O O O O Hf O O O O Hf O Hf O O Sc O Sc O Sc O O O O In O O O Sc O Sc O In O Sc", "tags": "01100001000110100010110101011010010101101011100000010111000111101101010122212111112121121221121211112112222111212221222222221211222111221122111111111111111111111111", "positions_angstrom": [[4.136, 7.156, 6.438], [9.409, 0.911, 13.221], [7.388, 3.352, 11.3], [8.192, 3.64, 8.756], [0.783, 10.255, 6.09], [3.46, 0.611, 9.122], [5.888, 6.121, 8.656], [4.168, 7.682, 12.159], [10.328, 5.417, 8.035], [1.398, 2.364, 6.583], [1.23, 7.497, 6.009], [6.587, 6.917, 14.2], [3.623, 9.208, 12.278], [1.045, 3.868, 6.159], [2.331, 3.012, 9.772], [9.166, 0.664, 8.955], [3.33, 0.616, 7.514], [4.938, 7.411, 9.053], [5.061, 4.649, 13.288], [4.761, 0.127, 6.975], [3.422, 0.942, 13.987], [7.54, 5.569, 14.042], [5.347, 4.935, 7.634], [3.447, 1.266, 11.516], [4.253, 4.158, 8.544], [8.621, -0.096, 12.292], [7.31, 9.97, 7.191], [10.093, 7.21, 12.326], [9.089, 6.906, 11.108], [4.71, 5.647, 6.319], [8.578, 3.796, 10.324], [0.608, 2.029, 7.964], [0.932, 1.259, 5.454], [1.08, 0.826, 10.205], [3.703, 7.352, 7.997], [1.814, 5.735, 9.448], [5.804, 9.42, 7.259], [3.653, 4.668, 11.071], [3.645, 4.938, 12.642], [8.168, 1.87, 6.809], [10.41, 1.619, 9.393], [9.794, 10.191, 6.686], [0.44, 1.225, 12.904], [5.61, 0.234, 13.017], [5.971, 6.877, 15.658], [0.265, 6.257, 5.566], [1.03, 7.616, 7.638], [5.348, 8.243, 6.191], [2.071, 10.156, 7.108], [5.714, 8.797, 8.763], [7.937, 3.423, 7.183], [9.89, 2.803, 10.377], [8.584, 0.428, 7.433], [2.572, 1.469, 10.166], [2.933, 4.528, 9.605], [2.744, 8.962, 15.733], [6.418, 3.913, 7.006], [10.377, 4.962, 6.472], [2.784, 7.264, 5.581], [4.499, 7.422, 10.606], [3.163, 6.552, 12.76], [9.002, 5.328, 10.726], [2.498, 4.2, 13.542], [0.256, 6.779, 8.803], [4.027, 0.253, 12.606], [7.704, 7.684, 11.265], [2.973, 2.084, 6.885], [9.854, 7.579, 9.79], [0.846, 8.879, 5.239], [7.854, 8.365, 17.274], [8.918, 4.305, 6.228], [1.434, 4.3, 14.745], [3.849, -0.185, 23.151], [10.468, 6.813, 21.688], [6.335, 1.564, 21.388], [8.74, 5.112, 19.076], [6.332, 5.062, 21.395], [4.985, 6.77, 19.555], [4.922, 5.128, 17.587], [4.714, 1.299, 17.177], [7.536, 3.452, 19.356], [7.624, 8.214, 14.09], [1.083, 8.561, 21.395], [7.005, -0.028, 15.715], [1.081, 5.064, 21.401], [1.095, 6.682, 17.808], [9.595, 0.251, 14.827], [2.556, 1.564, 22.78], [5.208, 0.777, 15.189], [9.097, 3.312, 23.156], [9.058, 1.568, 21.192], [10.511, 8.636, 17.666], [10.252, -0.111, 19.61], [3.811, 1.57, 21.196], [4.982, -0.124, 19.558], [10.468, 3.313, 21.685], [0.902, 0.025, 17.96], [10.044, 5.342, 17.509], [0.64, 3.425, 17.431], [3.71, 1.413, 18.974], [6.333, 8.562, 21.392], [7.83, -0.247, 19.237], [7.51, 5.089, 17.292], [3.809, 8.561, 21.199], [3.846, 3.313, 23.154], [9.055, 5.062, 21.199], [2.554, 5.062, 22.784], [3.726, 8.494, 19.061], [9.862, 7.204, 15.373], [8.955, 8.505, 19.055], [2.554, 8.562, 22.783], [8.7, 1.657, 19.128], [9.097, -0.184, 23.146], [9.096, 6.813, 23.158], [7.803, 8.561, 22.78], [9.891, 1.332, 17.412], [10.471, -0.187, 21.679], [6.656, 3.312, 23.205], [3.806, 5.062, 21.198], [7.805, 1.564, 22.776], [3.846, 6.812, 23.153], [5.221, -0.186, 21.681], [6.658, -0.185, 23.206], [1.406, 3.311, 23.212], [3.676, 5.153, 19.134], [7.803, 5.062, 22.783], [4.662, 3.239, 19.394], [8.333, 1.761, 15.735], [1.408, -0.186, 23.206], [1.406, 6.815, 23.215], [6.655, 6.814, 23.208], [2.533, -0.358, 19.053], [4.248, 9.482, 15.476], [2.468, 6.906, 19.28], [5.218, 3.313, 21.68], [9.057, 8.559, 21.197], [1.918, 1.934, 18.149], [1.886, 4.669, 18.465], [1.083, 1.565, 21.392], [5.218, 6.811, 21.682], [6.404, 2.561, 15.153], [6.242, 6.77, 17.644], [7.677, 6.836, 19.249], [10.12, 3.292, 19.325], [7.138, 9.185, 12.35], [2.624, 8.033, 17.087], [8.776, 8.869, 15.583], [0.079, 4.95, 14.141], [6.217, 3.496, 17.76], [8.512, 2.2, 13.697], [10.266, 6.805, 19.528], [5.557, 7.539, 13.02], [7.329, 1.756, 17.581], [6.363, -0.28, 17.801], [5.212, 8.525, 17.759], [1.94, 8.344, 14.502], [1.827, -0.179, 16.119], [9.021, 5.332, 15.566], [1.318, 2.811, 15.44], [0.669, 6.959, 13.84], [1.677, 5.208, 16.071], [6.855, 3.653, 13.224], [9.351, 3.42, 16.132], [1.465, 1.048, 14.507]]}, "run_times": ["melt and quench of 2 cells with the learned potential PET-MAD, 64 runs (164 atoms): 2,433 to 5,319 s each on 4 vCPUs (AMD EPYC, Intel Xeon).", "r²SCAN relaxation, 126 runs (164 atoms): 102 to 1,076 s each on 16 vCPUs (AMD EPYC, Intel Xeon).", "HSE06 single point, 4 runs (164 atoms): 652 to 1,494 s each on 16 vCPUs (AMD EPYC, Intel Xeon)."]}